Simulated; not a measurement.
{"formula": "Cd4ZnTe5", "space_group": "R3m", "property": "lattice thermal conductivity", "of": {"temperature_K": 300}, "method": {"name": "the phonons' Boltzmann equation with three-phonon, four-phonon and isotope scattering, and wave-like tunnelling between branches, on forces from r²SCAN+rVV10", "program": "The DFT code, phono3py 4.13 and FourPhonon 1.3, with our own scripts for the force constants", "known_error": "In our test of r²SCAN near 300 K on 44 crystals that are bonded in three dimensions, it lay typically 13% above single crystals' measured values and 50% above polycrystals', and one in ten was off by a factor of 2."}, "notes": ["Cd and Zn are ordered here on sites with like surroundings, over which a real sample may mix them at random. The conductivity is the ordered model's. Scattering by disorder is left out, so the disordered alloy's may be several times lower, above all where it mixes unlike masses.", "The conductivity is a mean over directions, for the perfect lattice as it is at 0 K, whether or not that survives to this temperature.", "The force constants were fitted to the forces in 142 randomly displaced supercells, with Born charges found by perturbation theory with r²SCAN.", "The strongest bonds set the cubic forces' share, which says little of a loosely held atom.", "The carriers' medians are weighted by the heat that each mode carries, and that of the free path needn't be the product of the other two. These medians follow whichever modes still carry the heat, so more scattering can raise them.", "Branches are counted from the lowest at each wavevector.", "The phonons' mesh has 867 wavevectors, and a listed mode's share of the heat is that of all its equivalent wavevectors together. The modes nearest Γ also stand for the longer waves that the mesh misses, so their shares, and those of the lowest frequencies, depend on the mesh. The four-phonon rates are sampled at random, so the lifetime and share of a mode that is scattered mostly that way can be far off.", "Tunnelling between branches is in the conductivity, and is left out of the shares of the heat and of the medians.", "The grains' walls are taken to scatter every phonon. The values by axis within one grain have the bulk crystal's tunnelling.", "An element's sites are numbered in the order in which the structure lists them.", "Wavevectors q are in the reciprocal axes of the conventional cell.", "The values leave out spin–orbit coupling.", "The remaining notes are on the crystal's structure and ground state.", "Without spin–orbit coupling, a narrow gap in r²SCAN+rVV10 of a compound of Sb, Te, Hg or Tl can be too wide as well as too narrow.", "With spin–orbit coupling a gap in r²SCAN+rVV10 is usually too narrow, so it needn't be nearer the real one than the gap without."], "values": {"conductivity_W_per_m_K": 3.7, "conductivity_by_axis_W_per_m_K": {"a": 3.8, "b": 3.8, "c": 3.5}, "isotopically_pure_conductivity_W_per_m_K": 3.7, "conductivity_in_100_nm_grains_W_per_m_K": 2.0, "conductivity_by_axis_within_one_100_nm_grain_W_per_m_K": {"a": 2.1, "b": 2.1, "c": 1.6}, "frequency_below_which_heat_is_carried_in_100_nm_grains_cm-1": {"50%": 34, "90%": 89}, "percent_of_heat_by_the_lowest_three_branches_in_100_nm_grains": 37, "lattice_thermal_diffusivity_mm2_per_s": 3.1, "isochoric_heat_capacity_MJ_per_m3_K": 1.21, "heat_carriers": {"median_free_path_nm": 110, "median_speed_km_per_s": 1.6, "median_lifetime_ps": 55, "percent_of_heat_capacity_that_carries_half_the_heat": 0.92}, "frequency_below_which_heat_is_carried_cm-1": {"50%": 25, "90%": 60}, "percent_of_heat_by_frequency_cm-1": {"0 to 10": 11, "10 to 20": 29, "20 to 30": 24, "30 to 40": 12, "40 to 50": 10, "50 to 60": 4, "60 to 70": 1, "70 to 80": 1, "80 to 90": 2, "90 to 100": 3, "over 100": 2}, "percent_of_heat_by_branch": {"1": 20, "2": 21, "3": 13, "4": 4, "5": 7, "6": 5, "7 to 30": 30}, "modes_that_carry_the_most_heat": [{"branch": 3, "at": "q = (1/17, 0, 0)", "equivalent_wavevectors": 6, "frequency_cm-1": 17, "speed_km_per_s": 3.5, "lifetime_ps": 140, "percent_of_heat": 6.7}, {"branch": 2, "at": "q = (1/17, 0, 0)", "equivalent_wavevectors": 6, "frequency_cm-1": 8, "speed_km_per_s": 1.7, "lifetime_ps": 350, "percent_of_heat": 3.8}, {"branch": 1, "at": "q = (1/17, 0, 0)", "equivalent_wavevectors": 6, "frequency_cm-1": 7, "speed_km_per_s": 1.6, "lifetime_ps": 360, "percent_of_heat": 3.8}, {"branch": 5, "at": "q = (1/17, 0, 1)", "equivalent_wavevectors": 6, "frequency_cm-1": 25, "speed_km_per_s": 3.1, "lifetime_ps": 63, "percent_of_heat": 2.4}, {"branch": 2, "at": "q = (1/17, 1/17, 1)", "equivalent_wavevectors": 12, "frequency_cm-1": 17, "speed_km_per_s": 1.8, "lifetime_ps": 110, "percent_of_heat": 2.3}, {"branch": 5, "at": "q = (0, 0, 1)", "equivalent_wavevectors": 2, "frequency_cm-1": 22, "speed_km_per_s": 3.6, "lifetime_ps": 93, "percent_of_heat": 2.2}, {"branch": 1, "at": "q = (1/17, 1/17, 1)", "equivalent_wavevectors": 12, "frequency_cm-1": 16, "speed_km_per_s": 1.8, "lifetime_ps": 120, "percent_of_heat": 2.2}, {"branch": 1, "at": "q = (1/17, 0, 1)", "equivalent_wavevectors": 6, "frequency_cm-1": 13, "speed_km_per_s": 1.7, "lifetime_ps": 190, "percent_of_heat": 2.2}], "heat_capacity_weighted_anharmonic_linewidth_percent_of_frequency": 2.4, "cubic_forces_at_classical_thermal_displacements_percent_of_harmonic": 24, "four_phonon_percent_of_heat_carrying_phonons_scattering": 28, "tunnelling_percent_of_conductivity": 3}, "structure": {"cell": {"a": 4.543, "c": 55.94}, "sites": [["Cd", "3a", 0, 0, 0], ["Cd", "3a", 0, 0, 0.1969], ["Cd", "3a", 0, 0, 0.4015], ["Cd", "3a", 0, 0, 0.5985], ["Zn", "3a", 0, 0, 0.7997], ["Te", "3a", 0, 0, 0.1465], ["Te", "3a", 0, 0, 0.3512], ["Te", "3a", 0, 0, 0.5482], ["Te", "3a", 0, 0, 0.7526], ["Te", "3a", 0, 0, 0.9497]], "relaxed_in": "r²SCAN+rVV10", "starting_structure": "a calculated one from the Alexandria database"}, "ground_state": {"method": "r²SCAN+rVV10", "program": "dft", "energy_above_hull_meV_per_atom": 14, "magnetic_order": "none"}, "notes_on_the_results": {"notes": ["The conductivity would be 49% higher without four-phonon scattering, and 1% lower in the relaxation-time approximation.", "Our own correction for the longest sound waves, which phono3py's mesh samples poorly, gives 12% of the conductivity.", "Tunnelling isn't calculated again for the mean values without four-phonon scattering, with one isotope of each element and in grains, but is held at 0.12 W/(m K).", "By the fitted force constants, the lowest optical mode at Γ is 21 cm⁻¹, moving the atoms mostly perpendicular to c, with 53% of its kinetic energy on Te (22% on Te5 and 14% on Te4) and 41% on Cd (22% on Cd4 and 13% on Cd3); and the lowest mode of the waves that double the cell, at q = (0, 0, 3/2), is 12 cm⁻¹, moving the atoms mostly perpendicular to c, with 56% of its kinetic energy on Te (19% on Te1 and 16% on Te4) and 34% on Cd (15% on Cd2 and 15% on Cd3). Under 40 cm⁻¹ the fit can be off by tens of cm⁻¹, and can hide a weak instability.", "A separate calculation of its harmonic spectrum, by frozen waves, found no imaginary mode at its own wavevectors."]}, "run_times": {"this_property": ["Drawing of randomly displaced supercells: 2 s on 4 vCPUs (AMD EPYC).", "r²SCAN+rVV10 single point, 146 runs: from 8 s (40 atoms, 4 k-points) to 67 s (50 atoms, 20 k-points) on 16 vCPUs (AMD EPYC), summing to 40 min.", "r²SCAN DFPT permittivity and Born charges with their ground state (10 atoms, 100 k-points, 200-point k-mesh for the density and further k-points of its own for the field's response): 7.3 min on 4 vCPUs (Intel Xeon 6975P-C).", "phono3py and FourPhonon, phonon Boltzmann transport with three-phonon scattering and randomly sampled four-phonon processes, after a fit of force constants to given forces (10 atoms, 867 three-phonon q-points): 2.5 min on 16 vCPUs (AMD EPYC).", "Together these used 12 vCPU-hours."]}}